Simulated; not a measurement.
{"formula": "RbEuIrH6", "space_group": "F-43m", "property": "band gap", "method": {"name": "HSE06, without phonons or spin–orbit coupling, but for the values that name the coupling", "program": "our DFT code", "known_error": "In our tests on three rock-salt chalcogenides of divalent europium, HSE06's gap was 1 to 1.5 eV narrower than the measured one, and we have no test on its other compounds."}, "notes": ["With divalent europium this gap depends on the code: VASP's is usually about 0.3 eV narrower than our DFT code's.", "That is with the moments along c, and is only an estimate, since a magnet's band edges may be other states in the two methods.", "The remaining notes are on the crystal's structure and ground state.", "r²SCAN can make the volume of a compound of divalent Eu 5% too small.", "r²SCAN puts europium's filled 4f states too high, so the real gap may be much wider than r²SCAN's.", "r²SCAN can choose the wrong magnetic order, or give one to a crystal that really has none."], "structure": {"cell": {"a": 7.87}, "sites": [["Rb", "4a", 0, 0, 0], ["Eu", "4b", 0.5, 0.5, 0.5], ["Ir", "4c", 0.25, 0.25, 0.25], ["H", "24g", 0.0368, 0.25, 0.25]], "relaxed_in": "r²SCAN", "starting_structure": "a calculated one, made by putting other elements into a structure from the Materials Project or the Crystallography Open Database and relaxing it with the learned potential PET-OMat"}, "values": {"band_gap_eV": 2.73, "gap_type": "direct", "valence_top_at": "X", "conduction_bottom_at": "X", "least_direct_gap_eV": 2.73, "band_gap_with_spin_orbit_eV": 2.45}, "ground_state": {"method": "r²SCAN", "program": "our DFT code", "energy_above_hull_meV_per_atom": 10, "band_gap_eV": 0.64, "band_gap_with_spin_orbit_eV": 0.36, "magnetic_order": "ferromagnetic"}, "notes_on_the_results": {"notes": ["Both edges belong to the majority spin.", "The valence bands are as high at W, to within 0.01 eV.", "The gap with spin–orbit coupling is HSE06's, less the 0.28 eV that the coupling takes from the gap in r²SCAN on this structure."]}, "run_times": {"this_property": ["Our DFT code, HSE06 single point (9 atoms, 4×4×4 k-mesh, spin-polarised): 25 s on 16 vCPUs (Intel Xeon)."]}}